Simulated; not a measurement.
{"formula": "ScIn2I5", "space_group": "Cm", "property": "orbital make-up of the electronic states", "method": {"name": "r²SCAN+rVV10, with Löwdin's projections of the states", "program": "our DFT code", "known_error": "In our tests on 61 crystals, our DFT code and VASP agreed within 0.05 eV on a centre and 1 point on a share nine times in ten, but another choice of orbitals often changes a share by 10 to 60% of itself, and typically moves a centre by 0.1 eV, or by 0.3 for an early metal's d and 0.7 for a metal's p."}, "notes": ["Our DFT code projects the states on free atoms' orbitals, made orthogonal by Löwdin's method, and our own script averages over energy, so counts and shares are approximate.", "A shell's centre is the mean energy of the middle 80% of its filled states, over all its element's atoms, and its marks are the means around their 10% and 90% points. Its count includes its share of the bonds, so a formally empty shell has one too.", "Energies are from the valence-band top, and states are counted down to −17 eV. A shell may have gaps between its marks, so its centre is a mean and needn't be a level. Weight in a distant band can pull a mark far out, and the centre too.", "The shares of the highest filled and the lowest empty state are means over any states that are degenerate with them. Those within 0.3 eV can differ, since a flatter band nearby can outweigh that state.", "The rest of the states lies in shells that aren't named, such as most elements' outer s, or in no orbital, as between the atoms. Most metals' empty p shells aren't projected on, so their neighbours' counts and shares take in part of that weight.", "The d shell of Sc is wide enough to take in part of the neighbours' states, so its weight in the filled states can be too high.", "These states are calculated without spin–orbit coupling, which would split I 5p and In 5p.", "The remaining notes are on the crystal's structure and ground state.", "The gap of a halide in r²SCAN+rVV10 is typically 25 to 35% too narrow, by our tests.", "With spin–orbit coupling a gap in r²SCAN+rVV10 is usually too narrow, so it needn't be nearer the real one than the gap without."], "caution": "The crystal's structure or ground state is in some doubt; see the notes after the results.", "structure": {"cell": {"a": 8.354, "b": 12.886, "c": 6.843, "beta": 116.5}, "sites": [["Sc", "2a", 0, 0, 0], ["In", "4b", 0.0736, 0.2872, 0.6322], ["I", "2a", -0.0223, 0, 0.5871], ["I", "2a", 0.3604, 0, 0.2861], ["I", "2a", 0.6369, 0, 0.9221], ["I", "4b", 0.4909, 0.279, 1.0451]], "relaxed_in": "r²SCAN+rVV10", "starting_structure": "a calculated one from the Alexandria database"}, "values": {"filled_shells": {"Sc 3d": {"electrons_per_atom": 1.6, "centre_eV": null, "lower_mark_eV": null, "upper_mark_eV": -0.8}, "In 5s": {"electrons_per_atom": 1.9, "centre_eV": -2.78, "lower_mark_eV": -4.5, "upper_mark_eV": -0.3}, "In 5p": {"electrons_per_atom": 1.0, "centre_eV": null, "lower_mark_eV": null, "upper_mark_eV": -0.9}, "I 5p": {"electrons_per_atom": 5.3, "centre_eV": -1.95, "lower_mark_eV": -3.5, "upper_mark_eV": -0.7}}, "shares_within_0.3_eV_of_the_valence_band_top_percent": {"I 5p": 60, "In 5s": 32, "Sc 3d": 4, "In 5p": 3, "the rest": 1}, "shares_within_0.3_eV_of_the_conduction_band_bottom_percent": {"Sc 3d": 53, "In 5p": 36, "I 5p": 6, "the rest": 5}, "shares_of_the_highest_filled_state_percent": {"I 5p": 59, "In 5s": 33, "Sc 3d": 5, "In 5p": 2, "the rest": 1}, "shares_of_the_lowest_empty_state_percent": {"In 5p": 58, "Sc 3d": 31, "I 5p": 6, "the rest": 5}}, "ground_state": {"method": "r²SCAN+rVV10", "program": "our DFT code", "energy_above_hull_meV_per_atom": 99, "magnetic_order": "none"}, "notes_on_the_results": {"notes": ["Part of Sc 3d lies far down, among the s bands, which pull its lower mark down to −7.0 eV, and can pull its centre too, which comes out at −2.14 eV, so neither is given as a value.", "Part of In 5p lies far down, among the s bands, which pull its lower mark down to −12.2 eV, and can pull its centre too, which comes out at −3.57 eV, so neither is given as a value.", "The remaining notes are on the crystal's structure and ground state.", "The crystal's relaxation moved far from the starting structure."]}, "run_times": {"this_property": ["Our DFT code, r²SCAN+rVV10 single point with density of states (8 atoms, 4×4×4 k-mesh, 9×9×9 k-mesh for the density of states): 90 s on 16 vCPUs (Intel Xeon)."]}}